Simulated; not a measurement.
{"material": "amorphous Si₀.₇Zn₀.₃O₁.₇ on 4H-SiC", "family": "amorphous insulators on GaN and silicon carbide", "design": {"channel": "4H-SiC", "host": "Si", "guest": "Zn", "share": 0.3, "nitrogen": 0}, "what": "one periodic stack of amorphous Si₀.₇Zn₀.₃O₁.₇ and 4H-SiC(0001), with two interfaces", "formula": "Zn12C120H24O80Si148", "method": "Quenched from the melt with the learned potential PET-MAD, and partly relaxed in r²SCAN with the channel's inner planes held. The barriers use this stack's line-up, HSE06 edges for the channel, and dielectric-dependent PBE0 edges for the vibrating glass. The channel is two mirrored halves, whose backs are capped with hydrogen and face each other across a gap.", "check_against_measurements": {"summary": "Barriers for holes were compared with 18 photoemission values from three groups, mostly of simple oxides on GaN. A change of insulator within one group's values was 0.63 eV off, against 1.03 eV for predicting no change, but among the metal oxides alone it was hardly better than predicting no change. Barriers for electrons failed the same check (1.6 eV off, no better than no change), and oxynitrides, the interface's own dipole and the other properties are unchecked.", "properties": {"barrier for holes": {"bar": "missed, with an error in a change of 0.63 eV, where 0.5 was allowed and predicting no change gives 1.03", "least_change_taken_as_resolved": "0.65 eV"}}, "failed": {"barrier for electrons": "an error in a change of 1.63 eV, against a bar of 0.50 and 1.60 for predicting no change"}}, "known_limit": "Against 12 measured cases on GaN and SiC, ten of this method's conduction edges were within about 0.8 eV, as often high as low. MgO's was about 3 eV too low, and that of an oxide of Al and Ti 1.5 eV too high. So a change in the barrier for electrons between insulators was no better than predicting none.", "caveats": ["By our own rule, a cell is partly crystallised if its cations' strongest Bragg peak is over half a perfect crystal's. Glassy ones have 0.15 to 0.4 of it, and some lie between.", "The hybrid's gaps of these glasses can miss those of real films by about 2 eV either way. Silica's is 9.9 eV against a measured 8.9 (Afanas'ev and Stesmans, 2000), and MgO's barriers on GaN are 2.3 eV for holes and 0.1 for electrons, against a measured 1.2 and 2.8 (Supardan and colleagues, 2019)."], "against_photoemission": "This very pair wasn't compared. In the check's SiO₂ on 4H-SiC, the insulator's conduction edge over the channel's valence edge is 0.13 eV above one group's measured value, and the barrier for holes is 0.88 eV above one group's measured value. This design may miss by another amount.", "quench_ps": 14.4, "partly_crystallised": false, "strongest_bragg_peak_of_the_cations": 0.207, "barriers_ev": {"electrons": 1.381, "holes": 3.082}, "r2scan_gap_at_one_k_point_ev": 3.072, "largest_force_left_ev_angstrom": 0.041, "structure_from_learned_potential": {"lattice_angstrom": [[9.228, 5.328, 0.0], [-9.228, 5.328, 0.0], [0.0, 0.0, 45.347]], "sites_fractional": [["Si", 0.0066, 0.5114, 0.6045], ["Si", 0.1713, 0.8387, 0.6016], ["Si", 0.9986, 0.0026, 0.6032], ["Si", 0.169, 0.3355, 0.6048], ["Si", 0.3337, 0.6658, 0.6063], ["Si", 0.3362, 0.169, 0.6031], ["Si", 0.5073, 0.507, 0.6054], ["Si", 0.6645, 0.8415, 0.6055], ["Si", 0.5013, 0.0022, 0.6025], ["Si", 0.6729, 0.3367, 0.6052], ["Si", 0.8359, 0.6692, 0.6047], ["Si", 0.842, 0.17, 0.604], ["C", 0.1713, 0.6714, 0.5899], ["C", 0.337, 0.0051, 0.5881], ["C", 0.1679, 0.169, 0.5906], ["C", 0.3367, 0.5003, 0.5916], ["C", 0.4982, 0.8335, 0.5905], ["C", 0.505, 0.3378, 0.5917], ["C", 0.6698, 0.6743, 0.5916], ["C", 0.8328, 0.001, 0.5896], ["C", 0.6723, 0.1695, 0.5914], ["C", 0.8361, 0.5028, 0.5906], ["C", 0.0017, 0.8368, 0.5904], ["C", 0.0053, 0.3414, 0.591], ["Si", 0.1677, 0.6671, 0.5487], ["Si", 0.3339, 0.0007, 0.5477], ["Si", 0.1668, 0.1672, 0.5488], ["Si", 0.3338, 0.4999, 0.5495], ["Si", 0.4993, 0.8327, 0.549], ["Si", 0.501, 0.3344, 0.5492], ["Si", 0.667, 0.6684, 0.5494], ["Si", 0.8325, 0.9994, 0.5485], ["Si", 0.6679, 0.1674, 0.5491], ["Si", 0.8337, 0.5002, 0.549], ["Si", 0.9998, 0.8338, 0.5487], ["Si", 0.0011, 0.3352, 0.5491], ["C", 0.1667, 0.5, 0.535], ["C", 0.3333, 0.8333, 0.535], ["C", 0.1667, 1.0, 0.535], ["C", 0.3333, 0.3333, 0.535], ["C", 0.5, 0.6667, 0.535], ["C", 0.5, 0.1667, 0.535], ["C", 0.6667, 0.5, 0.535], ["C", 0.8333, 0.8333, 0.535], ["C", 0.6667, 1.0, 0.535], ["C", 0.8333, 0.3333, 0.535], ["C", 0.0, 0.6667, 0.535], ["C", 0.0, 0.1667, 0.535], ["Si", 0.1667, 0.5, 0.4933], ["Si", 0.3333, 0.8333, 0.4933], ["Si", 0.1667, 1.0, 0.4933], ["Si", 0.3333, 0.3333, 0.4933], ["Si", 0.5, 0.6667, 0.4933], ["Si", 0.5, 0.1667, 0.4933], ["Si", 0.6667, 0.5, 0.4933], ["Si", 0.8333, 0.8333, 0.4933], ["Si", 0.6667, 1.0, 0.4933], ["Si", 0.8333, 0.3333, 0.4933], ["Si", 0.0, 0.6667, 0.4933], ["Si", 0.0, 0.1667, 0.4933], ["C", 0.1667, 0.6667, 0.4794], ["C", 0.3333, 0.0, 0.4794], ["C", 0.1667, 0.1667, 0.4794], ["C", 0.3333, 0.5, 0.4794], ["C", 0.5, 0.8333, 0.4794], ["C", 0.5, 0.3333, 0.4794], ["C", 0.6667, 0.6667, 0.4794], ["C", 0.8333, 0.0, 0.4794], ["C", 0.6667, 0.1667, 0.4794], ["C", 0.8333, 0.5, 0.4794], ["C", 0.0, 0.8333, 0.4794], ["C", 0.0, 0.3333, 0.4794], ["Si", 0.1667, 0.6667, 0.4377], ["Si", 0.3333, 0.0, 0.4377], ["Si", 0.1667, 0.1667, 0.4377], ["Si", 0.3333, 0.5, 0.4377], ["Si", 0.5, 0.8333, 0.4377], ["Si", 0.5, 0.3333, 0.4377], ["Si", 0.6667, 0.6667, 0.4377], ["Si", 0.8333, 0.0, 0.4377], ["Si", 0.6667, 0.1667, 0.4377], ["Si", 0.8333, 0.5, 0.4377], ["Si", 0.0, 0.8333, 0.4377], ["Si", 0.0, 0.3333, 0.4377], ["C", 1.0, 0.5, 0.424], ["C", 0.1667, 0.8333, 0.424], ["C", 0.0, 0.0, 0.424], ["C", 0.1667, 0.3333, 0.424], ["C", 0.3333, 0.6667, 0.424], ["C", 0.3333, 0.1667, 0.424], ["C", 0.5, 0.5, 0.424], ["C", 0.6667, 0.8333, 0.424], ["C", 0.5, 1.0, 0.424], ["C", 0.6667, 0.3333, 0.424], ["C", 0.8333, 0.6667, 0.424], ["C", 0.8333, 0.1667, 0.424], ["Si", 1.0, 0.5, 0.3822], ["Si", 0.1667, 0.8333, 0.3822], ["Si", 0.0, 0.0, 0.3822], ["Si", 0.1667, 0.3333, 0.3822], ["Si", 0.3333, 0.6667, 0.3822], ["Si", 0.3333, 0.1667, 0.3822], ["Si", 0.5, 0.5, 0.3822], ["Si", 0.6667, 0.8333, 0.3822], ["Si", 0.5, 1.0, 0.3822], ["Si", 0.6667, 0.3333, 0.3822], ["Si", 0.8333, 0.6667, 0.3822], ["Si", 0.8333, 0.1667, 0.3822], ["C", 0.1667, 0.6667, 0.3683], ["C", 0.3333, 0.0, 0.3683], ["C", 0.1667, 0.1667, 0.3683], ["C", 0.3333, 0.5, 0.3683], ["C", 0.5, 0.8333, 0.3683], ["C", 0.5, 0.3333, 0.3683], ["C", 0.6667, 0.6667, 0.3683], ["C", 0.8333, 0.0, 0.3683], ["C", 0.6667, 0.1667, 0.3683], ["C", 0.8333, 0.5, 0.3683], ["C", 0.0, 0.8333, 0.3683], ["C", 0.0, 0.3333, 0.3683], ["H", 0.1667, 0.6667, 0.3447], ["H", 0.3333, 0.0, 0.3447], ["H", 0.1667, 0.1667, 0.3447], ["H", 0.3333, 0.5, 0.3447], ["H", 0.5, 0.8333, 0.3447], ["H", 0.5, 0.3333, 0.3447], ["H", 0.6667, 0.6667, 0.3447], ["H", 0.8333, 0.0, 0.3447], ["H", 0.6667, 0.1667, 0.3447], ["H", 0.8333, 0.5, 0.3447], ["H", 0.0, 0.8333, 0.3447], ["H", 0.0, 0.3333, 0.3447], ["Si", 0.9966, 0.5004, 0.0002], ["Si", 0.1694, 0.8403, 0.0011], ["Si", 0.995, 0.0009, 0.9983], ["Si", 0.1706, 0.3346, 0.9991], ["Si", 0.3343, 0.6686, 0.0009], ["Si", 0.3332, 0.1682, 0.001], ["Si", 0.502, 0.5059, 0.0005], ["Si", 0.667, 0.8369, 0.0012], ["Si", 0.4974, 0.0024, 0.0001], ["Si", 0.6633, 0.3382, 0.9991], ["Si", 0.8344, 0.6663, 0.0005], ["Si", 0.8349, 0.1746, 0.9981], ["C", 0.166, 0.6692, 0.0127], ["C", 0.3343, 0.003, 0.0155], ["C", 0.1639, 0.1659, 0.0131], ["C", 0.3331, 0.5013, 0.0142], ["C", 0.4997, 0.8366, 0.0144], ["C", 0.4974, 0.3371, 0.0139], ["C", 0.6691, 0.6705, 0.0145], ["C", 0.8326, 0.0061, 0.0127], ["C", 0.6667, 0.1698, 0.0124], ["C", 0.8323, 0.5003, 0.0147], ["C", 0.0004, 0.8369, 0.0135], ["C", 0.0025, 0.3355, 0.0131], ["Si", 0.1664, 0.667, 0.0553], ["Si", 0.3336, 0.0005, 0.0562], ["Si", 0.1659, 0.1663, 0.0551], ["Si", 0.3331, 0.4997, 0.0557], ["Si", 0.5, 0.8341, 0.0558], ["Si", 0.4997, 0.3343, 0.0555], ["Si", 0.6671, 0.667, 0.0558], ["Si", 0.8334, 0.0016, 0.0551], ["Si", 0.667, 0.1673, 0.0549], ["Si", 0.8329, 0.4998, 0.0557], ["Si", 0.0001, 0.8343, 0.0553], ["Si", 0.0003, 0.3333, 0.0551], ["C", 0.1667, 0.5, 0.0693], ["C", 0.3333, 0.8333, 0.0693], ["C", 0.1667, 1.0, 0.0693], ["C", 0.3333, 0.3333, 0.0693], ["C", 0.5, 0.6667, 0.0693], ["C", 0.5, 0.1667, 0.0693], ["C", 0.6667, 0.5, 0.0693], ["C", 0.8333, 0.8333, 0.0693], ["C", 0.6667, 1.0, 0.0693], ["C", 0.8333, 0.3333, 0.0693], ["C", 0.0, 0.6667, 0.0693], ["C", 0.0, 0.1667, 0.0693], ["Si", 0.1667, 0.5, 0.111], ["Si", 0.3333, 0.8333, 0.111], ["Si", 0.1667, 1.0, 0.111], ["Si", 0.3333, 0.3333, 0.111], ["Si", 0.5, 0.6667, 0.111], ["Si", 0.5, 0.1667, 0.111], ["Si", 0.6667, 0.5, 0.111], ["Si", 0.8333, 0.8333, 0.111], ["Si", 0.6667, 1.0, 0.111], ["Si", 0.8333, 0.3333, 0.111], ["Si", 0.0, 0.6667, 0.111], ["Si", 0.0, 0.1667, 0.111], ["C", 0.1667, 0.6667, 0.125], ["C", 0.3333, 0.0, 0.125], ["C", 0.1667, 0.1667, 0.125], ["C", 0.3333, 0.5, 0.125], ["C", 0.5, 0.8333, 0.125], ["C", 0.5, 0.3333, 0.125], ["C", 0.6667, 0.6667, 0.125], ["C", 0.8333, 0.0, 0.125], ["C", 0.6667, 0.1667, 0.125], ["C", 0.8333, 0.5, 0.125], ["C", 0.0, 0.8333, 0.125], ["C", 0.0, 0.3333, 0.125], ["Si", 0.1667, 0.6667, 0.1666], ["Si", 0.3333, 0.0, 0.1666], ["Si", 0.1667, 0.1667, 0.1666], ["Si", 0.3333, 0.5, 0.1666], ["Si", 0.5, 0.8333, 0.1666], ["Si", 0.5, 0.3333, 0.1666], ["Si", 0.6667, 0.6667, 0.1666], ["Si", 0.8333, 0.0, 0.1666], ["Si", 0.6667, 0.1667, 0.1666], ["Si", 0.8333, 0.5, 0.1666], ["Si", 0.0, 0.8333, 0.1666], ["Si", 0.0, 0.3333, 0.1666], ["C", 1.0, 0.5, 0.1803], ["C", 0.1667, 0.8333, 0.1803], ["C", 0.0, 0.0, 0.1803], ["C", 0.1667, 0.3333, 0.1803], ["C", 0.3333, 0.6667, 0.1803], ["C", 0.3333, 0.1667, 0.1803], ["C", 0.5, 0.5, 0.1803], ["C", 0.6667, 0.8333, 0.1803], ["C", 0.5, 1.0, 0.1803], ["C", 0.6667, 0.3333, 0.1803], ["C", 0.8333, 0.6667, 0.1803], ["C", 0.8333, 0.1667, 0.1803], ["Si", 1.0, 0.5, 0.2221], ["Si", 0.1667, 0.8333, 0.2221], ["Si", 0.0, 0.0, 0.2221], ["Si", 0.1667, 0.3333, 0.2221], ["Si", 0.3333, 0.6667, 0.2221], ["Si", 0.3333, 0.1667, 0.2221], ["Si", 0.5, 0.5, 0.2221], ["Si", 0.6667, 0.8333, 0.2221], ["Si", 0.5, 1.0, 0.2221], ["Si", 0.6667, 0.3333, 0.2221], ["Si", 0.8333, 0.6667, 0.2221], ["Si", 0.8333, 0.1667, 0.2221], ["C", 0.1667, 0.6667, 0.236], ["C", 0.3333, 0.0, 0.236], ["C", 0.1667, 0.1667, 0.236], ["C", 0.3333, 0.5, 0.236], ["C", 0.5, 0.8333, 0.236], ["C", 0.5, 0.3333, 0.236], ["C", 0.6667, 0.6667, 0.236], ["C", 0.8333, 0.0, 0.236], ["C", 0.6667, 0.1667, 0.236], ["C", 0.8333, 0.5, 0.236], ["C", 0.0, 0.8333, 0.236], ["C", 0.0, 0.3333, 0.236], ["H", 0.1667, 0.6667, 0.2596], ["H", 0.3333, 0.0, 0.2596], ["H", 0.1667, 0.1667, 0.2596], ["H", 0.3333, 0.5, 0.2596], ["H", 0.5, 0.8333, 0.2596], ["H", 0.5, 0.3333, 0.2596], ["H", 0.6667, 0.6667, 0.2596], ["H", 0.8333, 0.0, 0.2596], ["H", 0.6667, 0.1667, 0.2596], ["H", 0.8333, 0.5, 0.2596], ["H", 0.0, 0.8333, 0.2596], ["H", 0.0, 0.3333, 0.2596], ["O", 0.8057, 0.3705, 0.9184], ["O", 0.9751, 0.2745, 0.6849], ["O", 0.6793, 0.4813, 0.7776], ["Zn", 0.928, 0.8372, 0.6636], ["Si", 0.5178, 0.2715, 0.8385], ["Zn", 0.0875, 0.2439, 0.8584], ["O", 0.861, 0.3767, 0.7801], ["O", 0.4652, 0.6178, 0.8636], ["Si", 0.1526, 0.5958, 0.7296], ["O", 0.0244, 0.5423, 0.6404], ["O", 0.3127, 0.7159, 0.8384], ["O", 0.6037, 0.8987, 0.8532], ["Si", 0.6563, 0.8671, 0.6772], ["Si", 0.1526, 0.2235, 0.7744], ["O", 0.8735, 0.745, 0.8542], ["O", 0.3575, 0.6704, 0.9651], ["O", 0.7826, 0.02, 0.6903], ["Si", 0.0287, 0.7812, 0.7224], ["O", 0.476, 0.3936, 0.8321], ["O", 0.3328, 0.1504, 0.9652], ["O", 0.6757, 0.3203, 0.8219], ["O", 0.3261, 0.0185, 0.9153], ["O", 0.1494, 0.588, 0.6931], ["O", 0.6501, 0.8257, 0.9648], ["Si", 0.711, 0.3668, 0.6761], ["O", 0.0907, 0.1173, 0.6846], ["O", 0.0923, 0.1602, 0.9126], ["Si", 0.4679, 0.8617, 0.7307], ["Si", 0.9913, 0.7181, 0.837], ["Si", 0.0108, 0.1776, 0.6596], ["O", 0.5238, 0.5196, 0.6414], ["O", 0.9882, 0.013, 0.6397], ["O", 0.3411, 0.1918, 0.7157], ["Zn", 0.8855, 0.0485, 0.9288], ["O", 0.1857, 0.3307, 0.9631], ["O", 0.8504, 0.1967, 0.9607], ["Si", 0.0215, 0.5951, 0.6734], ["Si", 0.3365, 0.0007, 0.6503], ["Si", 0.7575, 0.9903, 0.8706], ["O", 0.005, 0.234, 0.7835], ["O", 0.6546, 0.3456, 0.9645], ["O", 0.8425, 0.6664, 0.64], ["Si", 0.9431, 0.3148, 0.7613], ["Zn", 0.7242, 0.4949, 0.9357], ["Si", 0.1653, 0.3202, 0.9274], ["O", 0.2411, 0.3744, 0.7082], ["O", 0.8387, 0.2054, 0.7361], ["O", 0.3233, 0.7005, 0.7375], ["O", 0.518, 0.7226, 0.808], ["O", 0.169, 0.9317, 0.7308], ["O", 0.1051, 0.1449, 0.7428], ["O", 0.7163, 0.748, 0.6801], ["O", 0.0429, 0.3642, 0.9209], ["Zn", 0.2793, 0.5063, 0.6715], ["Zn", 0.1848, 0.047, 0.8963], ["O", 0.1201, 0.4279, 0.8495], ["O", 0.0906, 0.4453, 0.7467], ["Si", 0.2086, 0.0534, 0.8269], ["O", 0.8001, 0.8892, 0.8911], ["O", 0.2525, 0.6224, 0.8917], ["O", 0.6492, 0.8658, 0.6413], ["O", 0.6833, 0.339, 0.6412], ["Zn", 0.3955, 0.5069, 0.7341], ["Zn", 0.8985, 0.0192, 0.8075], ["O", 0.156, 0.3161, 0.6417], ["Si", 0.3277, 0.0339, 0.7173], ["Zn", 0.766, 0.6619, 0.7588], ["Zn", 0.4893, 0.4587, 0.794], ["Si", 0.589, 0.57, 0.6746], ["O", 0.1168, 0.8768, 0.8247], ["O", 0.1859, 0.8657, 0.9644], ["O", 0.7402, 0.6215, 0.9058], ["O", 0.559, 0.6305, 0.7597], ["O", 0.9735, 0.9875, 0.9624], ["Si", 0.1775, 0.5928, 0.8589], ["Zn", 0.9955, 0.825, 0.9453], ["O", 0.9857, 0.4879, 0.9643], ["O", 0.8722, 0.4776, 0.6878], ["O", 0.5361, 0.2345, 0.8717], ["O", 0.3323, 0.9814, 0.6846], ["O", 0.5216, 0.8476, 0.6978], ["Si", 0.7794, 0.4441, 0.7989], ["O", 0.0499, 0.6589, 0.7393], ["O", 0.6883, 0.2166, 0.6911], ["O", 0.3371, 0.1473, 0.6393], ["O", 0.8827, 0.776, 0.7295], ["O", 0.4709, 0.9984, 0.9641], ["O", 0.3134, 0.4239, 0.9092], ["O", 0.4392, 0.9971, 0.7343], ["O", 0.8849, 0.0805, 0.846], ["Si", 0.4753, 0.742, 0.8413], ["O", 0.5095, 0.5369, 0.9644], ["O", 0.4817, 0.0042, 0.6384], ["O", 0.1694, 0.1129, 0.8566], ["O", 0.5779, 0.8869, 0.7575], ["O", 0.8434, 0.6636, 0.965], ["Si", 0.8188, 0.1835, 0.7006], ["O", 0.5057, 0.697, 0.9175], ["Zn", 0.6764, 0.2214, 0.8919], ["Si", 0.1934, 0.2079, 0.712], ["Si", 0.9126, 0.3548, 0.9407], ["O", 0.0121, 0.8499, 0.9043], ["O", 0.8707, 0.1662, 0.6389], ["Si", 0.5064, 0.681, 0.9522], ["O", 0.133, 0.1057, 0.8003], ["O", 0.0348, 0.7512, 0.6859], ["O", 0.1893, 0.86, 0.6376], ["O", 0.6244, 0.4482, 0.6875], ["O", 0.3062, 0.3691, 0.7721], ["O", 0.9066, 0.603, 0.8106], ["O", 0.3802, 0.1195, 0.8228], ["Si", 0.3823, 0.586, 0.8951], ["Si", 0.3371, 0.0132, 0.9496], ["O", 0.3272, 0.6503, 0.6413], ["Si", 0.851, 0.7638, 0.8893], ["Si", 0.6102, 0.7817, 0.778], ["O", 0.781, 0.8549, 0.7848], ["O", 0.0578, 0.6443, 0.8582], ["O", 0.7601, 0.0964, 0.8965], ["O", 0.4665, 0.5776, 0.6932]]}, "structure_after_r2scan": {"lattice_angstrom": [[9.228, 5.328, 0.0], [-9.228, 5.328, 0.0], [0.0, 0.0, 45.347]], "sites_fractional": [["Si", 0.0044, 0.5065, 0.6042], ["Si", 0.1688, 0.8348, 0.6016], ["Si", 0.9967, 0.9986, 0.603], ["Si", 0.1672, 0.3312, 0.6049], ["Si", 0.3322, 0.6618, 0.6065], ["Si", 0.3347, 0.1651, 0.6034], ["Si", 0.5057, 0.5026, 0.6052], ["Si", 0.663, 0.8368, 0.6051], ["Si", 0.4994, 0.998, 0.6026], ["Si", 0.6712, 0.3323, 0.605], ["Si", 0.8342, 0.6651, 0.6046], ["Si", 0.8401, 0.1658, 0.6042], ["C", 0.1698, 0.6681, 0.5901], ["C", 0.3352, 0.0015, 0.5883], ["C", 0.1667, 0.1656, 0.5907], ["C", 0.3353, 0.4966, 0.5917], ["C", 0.4968, 0.8303, 0.5906], ["C", 0.5034, 0.334, 0.5917], ["C", 0.6683, 0.6703, 0.5915], ["C", 0.8312, 0.9976, 0.5896], ["C", 0.6704, 0.1655, 0.5914], ["C", 0.8344, 0.499, 0.5906], ["C", 0.9998, 0.8332, 0.5903], ["C", 0.0037, 0.3374, 0.5911], ["Si", 0.1676, 0.6668, 0.5488], ["Si", 0.3336, 0.0002, 0.5478], ["Si", 0.1668, 0.1666, 0.5488], ["Si", 0.3335, 0.4992, 0.5495], ["Si", 0.499, 0.8321, 0.549], ["Si", 0.5007, 0.3336, 0.5493], ["Si", 0.6668, 0.6677, 0.5494], ["Si", 0.8321, 0.9989, 0.5485], ["Si", 0.6677, 0.1665, 0.5491], ["Si", 0.8334, 0.4996, 0.549], ["Si", 0.9994, 0.8332, 0.5486], ["Si", 0.0008, 0.3345, 0.5491], ["C", 0.1667, 0.5, 0.535], ["C", 0.3333, 0.8333, 0.535], ["C", 0.1667, 1.0, 0.535], ["C", 0.3333, 0.3333, 0.535], ["C", 0.5, 0.6667, 0.535], ["C", 0.5, 0.1667, 0.535], ["C", 0.6667, 0.5, 0.535], ["C", 0.8333, 0.8333, 0.535], ["C", 0.6667, 1.0, 0.535], ["C", 0.8333, 0.3333, 0.535], ["C", 0.0, 0.6667, 0.535], ["C", 0.0, 0.1667, 0.535], ["Si", 0.1667, 0.5, 0.4933], ["Si", 0.3333, 0.8333, 0.4933], ["Si", 0.1667, 1.0, 0.4933], ["Si", 0.3333, 0.3333, 0.4933], ["Si", 0.5, 0.6667, 0.4933], ["Si", 0.5, 0.1667, 0.4933], ["Si", 0.6667, 0.5, 0.4933], ["Si", 0.8333, 0.8333, 0.4933], ["Si", 0.6667, 1.0, 0.4933], ["Si", 0.8333, 0.3333, 0.4933], ["Si", 0.0, 0.6667, 0.4933], ["Si", 0.0, 0.1667, 0.4933], ["C", 0.1667, 0.6667, 0.4794], ["C", 0.3333, 0.0, 0.4794], ["C", 0.1667, 0.1667, 0.4794], ["C", 0.3333, 0.5, 0.4794], ["C", 0.5, 0.8333, 0.4794], ["C", 0.5, 0.3333, 0.4794], ["C", 0.6667, 0.6667, 0.4794], ["C", 0.8333, 0.0, 0.4794], ["C", 0.6667, 0.1667, 0.4794], ["C", 0.8333, 0.5, 0.4794], ["C", 0.0, 0.8333, 0.4794], ["C", 0.0, 0.3333, 0.4794], ["Si", 0.1667, 0.6667, 0.4377], ["Si", 0.3333, 0.0, 0.4377], ["Si", 0.1667, 0.1667, 0.4377], ["Si", 0.3333, 0.5, 0.4377], ["Si", 0.5, 0.8333, 0.4377], ["Si", 0.5, 0.3333, 0.4377], ["Si", 0.6667, 0.6667, 0.4377], ["Si", 0.8333, 0.0, 0.4377], ["Si", 0.6667, 0.1667, 0.4377], ["Si", 0.8333, 0.5, 0.4377], ["Si", 0.0, 0.8333, 0.4377], ["Si", 0.0, 0.3333, 0.4377], ["C", 1.0, 0.5, 0.424], ["C", 0.1667, 0.8333, 0.424], ["C", 0.0, 0.0, 0.424], ["C", 0.1667, 0.3333, 0.424], ["C", 0.3333, 0.6667, 0.424], ["C", 0.3333, 0.1667, 0.424], ["C", 0.5, 0.5, 0.424], ["C", 0.6667, 0.8333, 0.424], ["C", 0.5, 1.0, 0.424], ["C", 0.6667, 0.3333, 0.424], ["C", 0.8333, 0.6667, 0.424], ["C", 0.8333, 0.1667, 0.424], ["Si", 1.0, 0.5, 0.3822], ["Si", 0.1667, 0.8333, 0.3822], ["Si", 0.0, 0.0, 0.3822], ["Si", 0.1667, 0.3333, 0.3822], ["Si", 0.3333, 0.6667, 0.3822], ["Si", 0.3333, 0.1667, 0.3822], ["Si", 0.5, 0.5, 0.3822], ["Si", 0.6667, 0.8333, 0.3822], ["Si", 0.5, 1.0, 0.3822], ["Si", 0.6667, 0.3333, 0.3822], ["Si", 0.8333, 0.6667, 0.3822], ["Si", 0.8333, 0.1667, 0.3822], ["C", 0.1667, 0.6667, 0.3683], ["C", 0.3333, 0.0, 0.3683], ["C", 0.1667, 0.1667, 0.3683], ["C", 0.3333, 0.5, 0.3683], ["C", 0.5, 0.8333, 0.3683], ["C", 0.5, 0.3333, 0.3683], ["C", 0.6667, 0.6667, 0.3683], ["C", 0.8333, 0.0, 0.3683], ["C", 0.6667, 0.1667, 0.3683], ["C", 0.8333, 0.5, 0.3683], ["C", 0.0, 0.8333, 0.3683], ["C", 0.0, 0.3333, 0.3683], ["H", 0.1667, 0.6667, 0.3447], ["H", 0.3333, 0.0, 0.3447], ["H", 0.1667, 0.1667, 0.3447], ["H", 0.3333, 0.5, 0.3447], ["H", 0.5, 0.8333, 0.3447], ["H", 0.5, 0.3333, 0.3447], ["H", 0.6667, 0.6667, 0.3447], ["H", 0.8333, 0.0, 0.3447], ["H", 0.6667, 0.1667, 0.3447], ["H", 0.8333, 0.5, 0.3447], ["H", 0.0, 0.8333, 0.3447], ["H", 0.0, 0.3333, 0.3447], ["Si", 0.9951, 0.4973, 0.0001], ["Si", 0.1678, 0.837, 0.0015], ["Si", 0.9941, 0.9984, 0.9984], ["Si", 0.1688, 0.3311, 0.9991], ["Si", 0.3335, 0.6665, 0.0007], ["Si", 0.3317, 0.1656, 0.0009], ["Si", 0.5006, 0.5034, 0.0006], ["Si", 0.6655, 0.8342, 0.001], ["Si", 0.4964, 0.0001, 0.0003], ["Si", 0.6624, 0.335, 0.9994], ["Si", 0.8326, 0.6637, 0.0004], ["Si", 0.8332, 0.1714, 0.9987], ["C", 0.1648, 0.6663, 0.0125], ["C", 0.333, 0.0007, 0.0155], ["C", 0.163, 0.1637, 0.0131], ["C", 0.3312, 0.4987, 0.014], ["C", 0.4989, 0.8347, 0.0143], ["C", 0.4964, 0.3348, 0.0138], ["C", 0.6679, 0.6685, 0.0145], ["C", 0.8313, 0.0033, 0.0126], ["C", 0.6655, 0.1673, 0.0127], ["C", 0.8315, 0.4983, 0.0146], ["C", 0.9989, 0.8344, 0.0135], ["C", 0.0017, 0.3333, 0.013], ["Si", 0.1662, 0.6663, 0.0552], ["Si", 0.3333, 0.0002, 0.0562], ["Si", 0.1657, 0.1658, 0.0551], ["Si", 0.3326, 0.4991, 0.0555], ["Si", 0.4999, 0.8338, 0.0557], ["Si", 0.4993, 0.3338, 0.0554], ["Si", 0.6669, 0.6667, 0.0557], ["Si", 0.833, 0.0009, 0.0551], ["Si", 0.6667, 0.1667, 0.0549], ["Si", 0.8328, 0.4994, 0.0556], ["Si", 0.9999, 0.8339, 0.0553], ["Si", 0.0002, 0.333, 0.0551], ["C", 0.1667, 0.5, 0.0693], ["C", 0.3333, 0.8333, 0.0693], ["C", 0.1667, 1.0, 0.0693], ["C", 0.3333, 0.3333, 0.0693], ["C", 0.5, 0.6667, 0.0693], ["C", 0.5, 0.1667, 0.0693], ["C", 0.6667, 0.5, 0.0693], ["C", 0.8333, 0.8333, 0.0693], ["C", 0.6667, 1.0, 0.0693], ["C", 0.8333, 0.3333, 0.0693], ["C", 0.0, 0.6667, 0.0693], ["C", 0.0, 0.1667, 0.0693], ["Si", 0.1667, 0.5, 0.111], ["Si", 0.3333, 0.8333, 0.111], ["Si", 0.1667, 1.0, 0.111], ["Si", 0.3333, 0.3333, 0.111], ["Si", 0.5, 0.6667, 0.111], ["Si", 0.5, 0.1667, 0.111], ["Si", 0.6667, 0.5, 0.111], ["Si", 0.8333, 0.8333, 0.111], ["Si", 0.6667, 1.0, 0.111], ["Si", 0.8333, 0.3333, 0.111], ["Si", 0.0, 0.6667, 0.111], ["Si", 0.0, 0.1667, 0.111], ["C", 0.1667, 0.6667, 0.125], ["C", 0.3333, 0.0, 0.125], ["C", 0.1667, 0.1667, 0.125], ["C", 0.3333, 0.5, 0.125], ["C", 0.5, 0.8333, 0.125], ["C", 0.5, 0.3333, 0.125], ["C", 0.6667, 0.6667, 0.125], ["C", 0.8333, 0.0, 0.125], ["C", 0.6667, 0.1667, 0.125], ["C", 0.8333, 0.5, 0.125], ["C", 0.0, 0.8333, 0.125], ["C", 0.0, 0.3333, 0.125], ["Si", 0.1667, 0.6667, 0.1666], ["Si", 0.3333, 0.0, 0.1666], ["Si", 0.1667, 0.1667, 0.1666], ["Si", 0.3333, 0.5, 0.1666], ["Si", 0.5, 0.8333, 0.1666], ["Si", 0.5, 0.3333, 0.1666], ["Si", 0.6667, 0.6667, 0.1666], ["Si", 0.8333, 0.0, 0.1666], ["Si", 0.6667, 0.1667, 0.1666], ["Si", 0.8333, 0.5, 0.1666], ["Si", 0.0, 0.8333, 0.1666], ["Si", 0.0, 0.3333, 0.1666], ["C", 1.0, 0.5, 0.1803], ["C", 0.1667, 0.8333, 0.1803], ["C", 0.0, 0.0, 0.1803], ["C", 0.1667, 0.3333, 0.1803], ["C", 0.3333, 0.6667, 0.1803], ["C", 0.3333, 0.1667, 0.1803], ["C", 0.5, 0.5, 0.1803], ["C", 0.6667, 0.8333, 0.1803], ["C", 0.5, 1.0, 0.1803], ["C", 0.6667, 0.3333, 0.1803], ["C", 0.8333, 0.6667, 0.1803], ["C", 0.8333, 0.1667, 0.1803], ["Si", 1.0, 0.5, 0.2221], ["Si", 0.1667, 0.8333, 0.2221], ["Si", 0.0, 0.0, 0.2221], ["Si", 0.1667, 0.3333, 0.2221], ["Si", 0.3333, 0.6667, 0.2221], ["Si", 0.3333, 0.1667, 0.2221], ["Si", 0.5, 0.5, 0.2221], ["Si", 0.6667, 0.8333, 0.2221], ["Si", 0.5, 1.0, 0.2221], ["Si", 0.6667, 0.3333, 0.2221], ["Si", 0.8333, 0.6667, 0.2221], ["Si", 0.8333, 0.1667, 0.2221], ["C", 0.1667, 0.6667, 0.236], ["C", 0.3333, 0.0, 0.236], ["C", 0.1667, 0.1667, 0.236], ["C", 0.3333, 0.5, 0.236], ["C", 0.5, 0.8333, 0.236], ["C", 0.5, 0.3333, 0.236], ["C", 0.6667, 0.6667, 0.236], ["C", 0.8333, 0.0, 0.236], ["C", 0.6667, 0.1667, 0.236], ["C", 0.8333, 0.5, 0.236], ["C", 0.0, 0.8333, 0.236], ["C", 0.0, 0.3333, 0.236], ["H", 0.1667, 0.6667, 0.2596], ["H", 0.3333, 0.0, 0.2596], ["H", 0.1667, 0.1667, 0.2596], ["H", 0.3333, 0.5, 0.2596], ["H", 0.5, 0.8333, 0.2596], ["H", 0.5, 0.3333, 0.2596], ["H", 0.6667, 0.6667, 0.2596], ["H", 0.8333, 0.0, 0.2596], ["H", 0.6667, 0.1667, 0.2596], ["H", 0.8333, 0.5, 0.2596], ["H", 0.0, 0.8333, 0.2596], ["H", 0.0, 0.3333, 0.2596], ["O", 0.8003, 0.3552, 0.9183], ["O", 0.9705, 0.2575, 0.6859], ["O", 0.6645, 0.4431, 0.7776], ["Zn", 0.9316, 0.8296, 0.6633], ["Si", 0.5071, 0.2404, 0.8392], ["Zn", 0.0724, 0.2139, 0.8627], ["O", 0.8546, 0.3508, 0.7813], ["O", 0.4593, 0.5977, 0.8634], ["Si", 0.1465, 0.5697, 0.7295], ["O", 0.0208, 0.532, 0.6403], ["O", 0.3003, 0.6874, 0.8381], ["O", 0.5892, 0.8786, 0.8547], ["Si", 0.6505, 0.8517, 0.6769], ["Si", 0.1418, 0.1967, 0.7751], ["O", 0.8678, 0.7239, 0.8543], ["O", 0.3574, 0.6681, 0.9649], ["O", 0.7753, 0.003, 0.6907], ["Si", 0.0207, 0.7563, 0.7228], ["O", 0.4712, 0.3671, 0.8331], ["O", 0.3294, 0.1445, 0.965], ["O", 0.6641, 0.2871, 0.8223], ["O", 0.3203, 0.0066, 0.9157], ["O", 0.1432, 0.5654, 0.693], ["O", 0.6486, 0.8219, 0.9644], ["Si", 0.7072, 0.3521, 0.6759], ["O", 0.088, 0.104, 0.6847], ["O", 0.0844, 0.1502, 0.9108], ["Si", 0.4592, 0.8358, 0.7303], ["Si", 0.9806, 0.6903, 0.8371], ["Si", 0.0095, 0.1676, 0.6595], ["O", 0.5207, 0.5104, 0.6414], ["O", 0.9856, 0.0057, 0.6397], ["O", 0.3341, 0.1721, 0.718], ["Zn", 0.8752, 0.0372, 0.93], ["O", 0.1811, 0.3204, 0.963], ["O", 0.8477, 0.1903, 0.9611], ["Si", 0.0182, 0.5783, 0.6735], ["Si", 0.3328, 0.9944, 0.6505], ["Si", 0.7449, 0.9666, 0.8716], ["O", 0.9945, 0.2072, 0.784], ["O", 0.654, 0.3374, 0.9647], ["O", 0.8402, 0.66, 0.6399], ["Si", 0.935, 0.2898, 0.7618], ["Zn", 0.722, 0.4852, 0.9364], ["Si", 0.1603, 0.3087, 0.9274], ["O", 0.2377, 0.3574, 0.7091], ["O", 0.8286, 0.1842, 0.7364], ["O", 0.3183, 0.6715, 0.737], ["O", 0.5134, 0.7106, 0.8083], ["O", 0.1563, 0.9108, 0.7307], ["O", 0.0949, 0.1241, 0.7429], ["O", 0.7114, 0.7343, 0.6803], ["O", 0.0395, 0.3549, 0.9211], ["Zn", 0.2805, 0.4951, 0.6707], ["Zn", 0.1771, 0.0264, 0.896], ["O", 0.1127, 0.4002, 0.8519], ["O", 0.0818, 0.4202, 0.7471], ["Si", 0.1962, 0.0239, 0.8269], ["O", 0.7883, 0.8642, 0.8908], ["O", 0.2493, 0.6067, 0.8918], ["O", 0.6474, 0.8556, 0.6411], ["O", 0.6825, 0.3302, 0.641], ["Zn", 0.3915, 0.4878, 0.7345], ["Zn", 0.8872, 0.9958, 0.8088], ["O", 0.1546, 0.3088, 0.6421], ["Si", 0.3176, 0.0125, 0.7181], ["Zn", 0.7489, 0.6185, 0.7574], ["Zn", 0.4775, 0.425, 0.7947], ["Si", 0.5865, 0.5569, 0.6745], ["O", 0.1074, 0.847, 0.8243], ["O", 0.1831, 0.8607, 0.9646], ["O", 0.7317, 0.5992, 0.905], ["O", 0.5516, 0.6026, 0.7615], ["O", 0.9723, 0.9837, 0.9622], ["Si", 0.1681, 0.5665, 0.8595], ["Zn", 0.9938, 0.8196, 0.9457], ["O", 0.982, 0.4813, 0.9641], ["O", 0.8684, 0.4609, 0.6878], ["O", 0.5247, 0.2014, 0.8721], ["O", 0.3278, 0.9723, 0.6848], ["O", 0.5133, 0.8296, 0.6971], ["Si", 0.7672, 0.4125, 0.7996], ["O", 0.0486, 0.6379, 0.7394], ["O", 0.6836, 0.2014, 0.6909], ["O", 0.3355, 0.1421, 0.6397], ["O", 0.87, 0.7409, 0.73], ["O", 0.4694, 0.9949, 0.9642], ["O", 0.3106, 0.4098, 0.9097], ["O", 0.4228, 0.9658, 0.735], ["O", 0.8725, 0.0578, 0.847], ["Si", 0.4657, 0.7218, 0.8414], ["O", 0.5079, 0.5332, 0.9645], ["O", 0.4767, 0.9961, 0.6385], ["O", 0.1561, 0.0827, 0.8565], ["O", 0.5724, 0.8585, 0.7561], ["O", 0.8396, 0.6592, 0.9648], ["Si", 0.8125, 0.1661, 0.7007], ["O", 0.5027, 0.6851, 0.9171], ["Zn", 0.6678, 0.2009, 0.8938], ["Si", 0.1881, 0.1904, 0.7128], ["Si", 0.9096, 0.3464, 0.941], ["O", 0.0038, 0.8317, 0.9044], ["O", 0.8706, 0.1604, 0.6391], ["Si", 0.5047, 0.6762, 0.952], ["O", 0.1219, 0.0762, 0.8002], ["O", 0.0315, 0.7331, 0.6862], ["O", 0.184, 0.8561, 0.6378], ["O", 0.6208, 0.4339, 0.6873], ["O", 0.2959, 0.3423, 0.7735], ["O", 0.8897, 0.573, 0.8113], ["O", 0.3686, 0.0916, 0.823], ["Si", 0.3794, 0.5707, 0.8952], ["Si", 0.3339, 0.0066, 0.95], ["O", 0.325, 0.6435, 0.6415], ["Si", 0.8432, 0.7434, 0.8892], ["Si", 0.6061, 0.7592, 0.7782], ["O", 0.7758, 0.8343, 0.7853], ["O", 0.0462, 0.6154, 0.8583], ["O", 0.7517, 0.0735, 0.898], ["O", 0.4626, 0.5603, 0.6936]]}, "definitions": "The barrier for holes is the channel's valence edge less the insulator's, and that for electrons is the insulator's conduction edge less the channel's. By our own rule, the glass's valence edge passes over one filled level for every 20 anions, which in oxides usually puts it 0.2 to 0.7 eV under the highest, and with nitrogen can put it further. Its conduction edge passes over up to as many empty levels that are spread over fewer than ten atoms.", "run_times": ["r²SCAN and HSE06 on the channel's crystal (8 atoms): 8 s on 16 vCPUs (Intel Xeon).", "melt, quench and vibrations of the glass with PET-MAD, 6 runs (119 atoms): 2,493 to 3,565 s each on 4 vCPUs (AMD EPYC).", "r²SCAN relaxation of the glass in the DFT code, 6 runs (119 atoms): 314 to 859 s each on 16 vCPUs (AMD EPYC).", "levels of the glass in the DFT code, once with HSE06 and twice with dielectric-dependent PBE0, 6 runs (119 atoms): 268 to 503 s each on 16 vCPUs (AMD EPYC, Intel Xeon).", "melt and quench of the insulator on the channel with PET-MAD, 10 runs (288 atoms): 890 to 1,532 s each on 16 vCPUs (AMD EPYC, Intel Xeon).", "r²SCAN relaxation of the stack in the DFT code, 10 runs (384 atoms): 181 to 526 s each on 16 vCPUs (AMD EPYC, Intel Xeon)."]}